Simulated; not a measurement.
{"formula": "LaIr5", "space_group": "P6/mmm", "property": "relaxed structure and formation energy", "method": {"name": "r²SCAN", "program": "our DFT code", "known_error": "On alloys and other crystals with few anions or none in our tests, it missed measured formation enthalpies by 0.05 eV per atom and volumes by 1.5% on average. Its competing phases and elements may have used one too. Put on one zero, their energies agreed within 0.13 meV per atom in nine of ten, but about one magnetic run in fifty ended in another state."}, "notes": ["A learned potential took the relaxation's first steps, and DFT finished it. No distortion of lower symmetry was looked for, except any that an order of spins or orbitals brings, so the crystal may be unstable against one.", "The values with spin–orbit coupling rest on a further run, with no atom moved. All the others leave it out. In our tests on six compounds, our DFT code and VASP differed by 0.01 eV per atom on average in the coupling's effect on the formation energy.", "The hull is built from a list of measured and predicted phases of these elements, in the same method. Most of those were relaxed by a learned potential and then loosely by DFT, which in a few left the potential's cell as it was.", "In our tests the cohesive energies of 22 transition metals missed by 0.4 eV per atom on average, and a compound carries its elements' errors in proportion.", "The states at the Fermi level are averaged over about 0.1 eV.", "A label such as Ir1 counts that element's sites, in the structure's order.", "The formation energy is relative to double hcp La and fcc Ir.", "A real form can lie above another if it is made at high pressure or temperature. DFT can also misrank two forms, as r²SCAN puts rutile above anatase, and hcp Co above bcc."], "values": {"formation_energy_eV_per_atom": -0.309, "energy_above_hull_meV_per_atom": 81, "cohesive_energy_eV_per_atom": 6.9, "band_gap_eV": 0.0, "states_at_fermi_level_per_eV_per_atom": 1.24, "unenhanced_sommerfeld_coefficient_mJ_per_K2_per_mol_of_atoms": 2.93, "density_g_per_cm3": 17.11, "volume_Å3_per_atom": 17.79, "magnetic_order": "none", "formation_energy_with_spin_orbit_eV_per_atom": -0.333, "band_gap_with_spin_orbit_eV": 0.0, "states_at_fermi_level_with_spin_orbit_per_eV_per_atom": 1.3, "dimensions_of_bonding": 3, "is_polar": false, "nearest_neighbours_Å": {"Ir–Ir": 2.65, "La–Ir": 3.09}, "neighbours": {"La": "18 Ir (6 at 3.09 and 12 at 3.43 Å)", "Ir1": "9 Ir (6 at 2.65 and 3 at 3.09 Å) and 3 La at 3.09 Å", "Ir2": "8 Ir (4 at 2.65 and 4 at 2.68 Å) and 4 La at 3.43 Å [icosahedron]"}, "lowest_mixture_of_other_formulas": [{"formula": "LaIr2", "space_group": "Fd-3m", "share_of_atoms": 0.5, "formation_energy_eV_per_atom": -0.781, "structure_is_from": "the Materials Project"}, {"formula": "Ir", "share_of_atoms": 0.5}], "energy_above_that_mixture_meV_per_atom": 81}, "measured": ["Measured at an unlisted temperature: a = 5.385 Å and c = 4.213 Å (Zeitschrift für Metallkunde 80, 192, 1989; COD 1523280). The relaxed volume is 0.9% larger.", "Measured: band gap 0 eV (D2d, a metal, no gap).", "Measured: volume 17.63 Å³/atom (diffraction).", "Measured: volume 17.68 Å³/atom (diffraction)."], "structure": {"cell": {"a": 5.353, "c": 4.303}, "sites": [["La", "1a", 0, 0, 0], ["Ir", "2c", "1/3", "2/3", 0], ["Ir", "3g", 0.5, 0, 0.5]], "relaxed_in": "r²SCAN", "before_relaxation": {"source": "a measured one from the Crystallography Open Database", "space_group": "P6/mmm", "cell": {"a": 5.385, "c": 4.213}, "sites": [["La", "1a", 0, 0, 0], ["Ir", "2c", "1/3", "2/3", 0], ["Ir", "3g", 0.5, 0, 0.5]]}}, "notes_on_the_results": {"notes": ["Another structure of this formula, one built by analogy with a form of LaCo₅, in space group Imma, lies 79 meV per atom below the crystal. That structure has a formation energy of −0.388 eV per atom and 17.8 Å³ per atom, and is listed with 12 atoms in its primitive cell. On its own mesh of k-points, that structure's gap is zero in r²SCAN.", "The relaxed crystal is itself among the listed phases, one from the Materials Project, and the Materials Project or the COD lists a sample in its space group.", "No lower state came from starting with parallel or opposed spins."]}, "run_times": {"relaxation_and_ground_state": ["Our DFT code, r²SCAN single point, 18 runs: from 3 s (6 atoms, 384 k-points, light settings) to 26 s (12 atoms, 192 k-points, spin-polarised, light settings) on 4 vCPUs (AMD EPYC), summing to 3.2 min.", "Our DFT code, r²SCAN relaxation (6 atoms, 441 k-points, 5 steps): 10 s on 4 vCPUs (AMD EPYC).", "Our DFT code, r²SCAN single point with band energies (6 atoms, 576 k-points, bands at 166 k-points): 9 s on 4 vCPUs (AMD EPYC).", "Our DFT code, r²SCAN single point with density of states (6 atoms, 252 k-points, 2,016-point k-mesh for the density of states): 6 s on 4 vCPUs (AMD EPYC).", "Our DFT code, r²SCAN+SOC single point with density of states (6 atoms, 252 k-points, 2,016-point k-mesh for the density of states): 14 s on 16 vCPUs (AMD EPYC).", "Together these used 18 vCPU-minutes."]}}